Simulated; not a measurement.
{"formula": "Zr3Ru2Ir", "space_group": "P4/mmm", "property": "orbital make-up of the electronic states", "method": {"name": "r²SCAN, with Löwdin's projections of the states", "program": "our DFT code", "known_error": "In our tests on 61 crystals, our DFT code and VASP agreed within 0.05 eV on a centre and 1 point on a share nine times in ten, but another choice of orbitals often changes a share by 10 to 60% of itself, and typically moves a centre by 0.1 eV, or by 0.3 for an early metal's d and 0.7 for a metal's p."}, "notes": ["Our DFT code projects the states on free atoms' orbitals, made orthogonal by Löwdin's method, and our own script averages over energy, so counts and shares are approximate.", "A shell's centre is the mean energy of the middle 80% of its filled states, over all its element's atoms, and its marks are the means around their 10% and 90% points. Its count includes its share of the bonds, so a formally empty shell has one too.", "Energies are from the Fermi level, and states are counted down to −12 eV, or −17 for Zr 4d. A shell may have gaps between its marks, so its centre is a mean and needn't be a level. Weight in a distant band can pull a mark far out, and the centre too.", "Densities of states are of both spins, and are converged to about 5%, except beside narrow peaks and in dips. Those at the Fermi level are averaged over about 0.1 eV, so beside a steep edge they take in its tail.", "The rest of the states lies in shells that aren't named, such as most elements' outer s, or in no orbital, as between the atoms. Most metals' empty p shells aren't projected on, so their neighbours' counts and shares take in part of that weight.", "These states are calculated without spin–orbit coupling, which would split Ir 5d."], "values": {"filled_shells": {"Zr 4d": {"electrons_per_atom": 2.9, "centre_eV": -3.3, "lower_mark_eV": -5.0, "upper_mark_eV": -1.1}, "Ru 4d": {"electrons_per_atom": 7.4, "centre_eV": -3.0, "lower_mark_eV": -4.5, "upper_mark_eV": -1.8}, "Ir 5d": {"electrons_per_atom": 8.0, "centre_eV": -3.63, "lower_mark_eV": -5.0, "upper_mark_eV": -1.7}}, "states_at_the_fermi_level_per_eV_per_atom": 0.43, "mean_states_per_eV_per_atom_in_ranges_from_the_fermi_level": {"−1.5 to 0 eV": 0.33, "−0.3 to 0 eV": 0.37, "0 to 0.3 eV": 0.73, "0 to 1.5 eV": 1.2}, "shares_at_the_fermi_level_percent": {"Zr 4d": 40, "Ru 4d": 32, "Ir 5d": 18, "the rest": 10}, "states_at_the_fermi_level_per_eV_per_atom_of_its_element": {"Zr 4d": 0.34, "Ru 4d": 0.42, "Ir 5d": 0.47}}, "structure": {"cell": {"a": 3.29, "c": 9.685}, "sites": [["Zr", "1a", 0, 0, 0], ["Zr", "2g", 0, 0, 0.3327], ["Ru", "2h", 0.5, 0.5, 0.1674], ["Ir", "1d", 0.5, 0.5, 0.5]], "relaxed_in": "r²SCAN", "starting_structure": "a calculated one from the Alexandria database"}, "ground_state": {"method": "r²SCAN", "program": "our DFT code", "energy_above_hull_meV_per_atom": 37, "magnetic_order": "none"}, "notes_on_the_results": {"notes": ["Within 1.5 eV of the Fermi level the density of states, per eV and atom and averaged over about 0.1 eV, is highest (1.45) at +1.20 eV. Within 1.5 eV of the Fermi level it is lowest (0.27) at −0.85 eV."]}, "run_times": {"this_property": ["Our DFT code, r²SCAN single point with density of states (6 atoms, 484 k-points, 2,800-point k-mesh for the density of states): 29 s on 4 vCPUs (AMD EPYC)."]}}